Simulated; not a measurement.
{"material": "amorphous SiO₂/largely crystalline HfO₂ with an oxide layer of 75% Rb and 25% Ga", "family": "dipole layers between amorphous silica and largely crystalline hafnia", "design": {"dopant": "Ga", "codopant": "Rb", "share": 75}, "added_cations_1e14_per_cm2": {"Ga": 1.81, "Rb": 5.44}, "method": "Learned potentials made this structure. NEP89 quenched the two films, and PET-MAD relaxed them, and then, with every mass set to 25 u, melted the middle of the stack at 5000 K, held it at 3200 K for 4.5 ps, cooled it to 1400 K in 9 ps and then to 100 K, and relaxed it. r²SCAN at 500 eV (PAW, Γ point, dipole correction) then relaxed it for up to 12 steps, towards 0.12 eV/Å. Atoms tagged 0 stayed where the potentials put them, and those tagged 2 moved as one body. The undoped stacks' and crystalline oxides' values were calculated beforehand in the DFT code, with the same PAW files. A threshold shift is the vacuum step of a blank, which is the same stack with a layer of HfO₂, less this stack's.", "check_against_measurements": "This method missed its check: for six elements, differences between mean shifts were 0.32 V off, where 0.25 was allowed and predicting no change gives 0.44. That supports a large change's direction, and not its size. The other quantities are unchecked. No measured shift was compared for Ga. No measured shift was compared for Rb.", "limits": "There is no silicon channel, gate metal or fixed charge, and the layer was put at the interface by hand. The potentials have no explicit long-range electrostatics. PET-MAD's energies favour large dipoles more than r²SCAN's do, so it probably exaggerates differences between layers. The slab's free faces can set its gap. The melt's height is fixed by an assumed volume for each oxide, which the added thickness mostly repeats.", "note": "This is one small glass. Its step scatters from glass to glass by 0.6 to 1.2 V, depending on the layer, so only the mean of many is a prediction. A state's shares are as the DFT code divides it among the atoms, and another division would give other shares.", "zero_of_the_shifts": "The blank only adds HfO₂ to HfO₂, which should shift nothing, yet its vacuum step lies 0.26 ± 0.05 V from that of the stack with no layer, for an unknown cause. So the zero of these shifts is unsure by about that much, and those from the blank were mostly more negative than the measured ones.", "threshold_shift_of_all_cells_V": {"mean": -1.394, "standard_error": 0.114, "cells": 125, "mean_from_the_stack_with_no_layer": -1.127}, "r2SCAN": {"vacuum_step_hafnia_less_silica_eV": 0.604, "slab_gap_eV": 2.939, "highest_filled_state_shares": {"O": 0.93, "Si": 0.0, "Hf": 0.01, "Rb": 0.03, "Ga": 0.04}, "lowest_empty_state_shares": {"O": 0.66, "Si": 0.19, "Hf": 0.01, "Rb": 0.12, "Ga": 0.01}, "threshold_shift_V": -2.531, "largest_force_left_eV_per_angstrom": 0.11, "dopants": {"Ga": {"effective_coordination_number": 4.25, "oxygen_bond_angstrom": 1.907, "share_of_its_oxygens_on_Si": 0.0, "share_of_its_oxygens_on_Hf": 0.89}, "Rb": {"effective_coordination_number": 4.29, "oxygen_bond_angstrom": 2.881, "share_of_its_oxygens_on_Si": 0.33, "share_of_its_oxygens_on_Hf": 0.61}}, "Si_O_Si_bridges": 47, "oxygens_on_one_Si": 2, "O_O_bonds": 0}, "structure_from_the_learned_potentials": {"cell_angstrom": [10.5, 10.5, 29.0], "elements": "O O O O Si O O Si Si Si O O Si O O O O Si Si O O O O O Si Si O Si O O O O O Si Si Si O Si Si Si Si O O O O O O Si O O O O O O O O O O Si Si Si O O Si O O Si O O O Si O O O O O Hf O O Hf O O O O Hf O O O O O O O Hf O Hf O Hf O O Hf O O Hf Hf Hf Hf O Hf Hf O O Hf O O Hf O O O O O O Hf Hf O Hf O O O O O Hf Hf Hf O O Hf O Hf O O Hf O O O O Rb O Rb O O Rb Rb O Rb O Ga Rb Ga", "tags": "10110100000110001001000101100101011111111000110110010101111011101001000121111222212212211111221112221112111221121212212121112112121222221221122211111111111111", "positions_angstrom": [[2.711, 7.094, 9.708], [8.428, 9.501, 7.273], [1.203, 2.459, 9.529], [1.026, 6.185, 12.87], [6.46, 1.243, 5.796], [7.304, 6.574, 11.478], [7.334, 5.438, 5.513], [0.918, 10.482, 6.311], [5.293, 10.36, 8.041], [8.407, 6.592, 5.972], [3.147, 2.494, 5.879], [9.281, 4.943, 12.141], [6.674, 7.908, 10.82], [2.041, 4.934, 5.85], [6.105, 4.55, 7.763], [6.341, 0.931, 7.389], [5.187, 10.415, 9.636], [0.314, 2.493, 8.123], [7.405, 8.448, 7.968], [1.918, 9.94, 9.897], [0.814, 1.424, 7.033], [8.409, 8.034, 5.141], [5.873, 8.886, 7.58], [4.524, 5.12, 10.046], [0.693, 5.272, 6.717], [5.326, 10.397, 11.24], [5.664, 1.428, 11.76], [3.574, 0.929, 5.925], [9.287, 2.164, 8.516], [5.348, 2.768, 9.543], [3.861, 0.274, 7.4], [3.859, 10.065, 11.851], [2.281, 0.068, 5.412], [0.584, 9.451, 9.099], [2.28, 7.31, 12.962], [0.352, 5.094, 11.87], [7.087, 1.897, 15.06], [1.178, 6.693, 9.428], [9.074, 1.26, 9.838], [7.629, 5.099, 12.18], [2.283, 10.049, 11.467], [7.872, 6.982, 7.464], [10.147, 10.115, 5.362], [5.003, 0.852, 5.126], [6.384, 9.255, 11.74], [0.219, 7.969, 9.614], [0.218, 3.897, 7.382], [6.445, 2.417, 10.686], [1.705, 1.047, 11.871], [9.927, 5.966, 5.946], [1.153, 6.205, 7.945], [5.191, 7.577, 10.262], [7.592, 0.254, 5.136], [1.715, 8.735, 12.253], [3.555, 4.084, 7.89], [7.512, 1.324, 10.13], [3.501, 6.596, 12.085], [7.065, 3.791, 11.262], [0.876, 2.253, 11.13], [6.264, 4.364, 6.131], [3.984, 6.566, 10.532], [9.82, 10.356, 9.56], [0.647, 5.494, 10.35], [4.898, 4.13, 8.804], [9.792, 1.885, 11.172], [6.743, 2.852, 5.682], [3.355, 4.049, 6.264], [1.065, 3.603, 12.042], [0.94, 9.397, 7.514], [4.732, 4.597, 5.576], [8.635, 9.6, 5.664], [7.565, 8.43, 9.578], [4.506, 9.503, 22.058], [8.185, 4.047, 16.861], [0.628, 7.74, 20.025], [3.044, 6.122, 18.127], [9.47, 4.433, 18.33], [7.275, 0.757, 23.818], [1.977, 9.501, 21.852], [0.735, 2.503, 23.44], [7.275, 7.759, 23.83], [4.888, 4.15, 16.482], [7.275, 4.252, 23.824], [4.832, 4.257, 23.866], [4.298, 0.672, 18.454], [4.832, 7.751, 23.869], [4.51, 2.505, 22.053], [0.352, 9.377, 18.04], [5.68, 3.215, 18.817], [8.164, 4.228, 20.015], [3.18, 4.354, 20.113], [8.265, 6.321, 18.246], [5.98, 2.504, 23.447], [9.754, 9.503, 22.061], [7.073, 2.272, 19.809], [0.589, 0.772, 19.696], [6.429, 2.844, 16.728], [4.833, 0.756, 23.869], [7.226, 6.012, 21.869], [5.979, 9.503, 23.45], [8.391, 7.787, 20.27], [3.125, 7.762, 20.243], [9.597, 0.679, 18.171], [0.73, 6.004, 23.443], [1.641, 2.554, 19.649], [1.703, 9.562, 19.687], [3.05, 0.734, 20.217], [3.392, 7.754, 22.338], [5.974, 6.004, 23.45], [0.57, 4.327, 19.902], [3.094, 9.482, 18.209], [8.639, 7.755, 22.351], [7.758, 1.721, 18.016], [7.225, 9.505, 21.865], [7.031, 6.146, 19.776], [4.509, 6.006, 22.05], [10.087, 4.257, 23.871], [5.559, 9.293, 18.158], [2.028, 7.757, 23.816], [8.412, 0.681, 20.226], [9.755, 6.007, 22.057], [1.739, 5.965, 19.686], [6.978, 9.511, 19.69], [5.778, 0.701, 19.893], [3.395, 4.255, 22.335], [5.473, 5.915, 18.575], [5.115, 1.261, 16.799], [1.982, 2.506, 21.852], [8.358, 9.386, 18.233], [2.028, 4.251, 23.809], [4.393, 7.708, 18.734], [3.397, 0.754, 22.335], [8.643, 4.256, 22.35], [10.088, 0.755, 23.869], [9.758, 2.507, 22.057], [0.734, 9.501, 23.442], [7.532, 9.172, 15.004], [8.645, 0.755, 22.347], [2.028, 0.752, 23.806], [0.248, 6.055, 17.999], [9.676, 7.805, 18.649], [1.979, 6.01, 21.856], [10.086, 7.752, 23.874], [7.23, 2.51, 21.863], [9.549, 0.685, 16.159], [9.411, 3.138, 14.563], [3.041, 2.506, 18.237], [4.83, 3.424, 13.669], [7.073, 4.969, 13.626], [5.868, 7.81, 20.162], [0.1, 8.894, 15.127], [2.194, 5.215, 15.796], [10.473, 2.65, 18.129], [4.778, 9.585, 14.984], [2.661, 7.576, 14.448], [4.223, 4.334, 18.316], [6.867, 6.556, 15.828], [7.887, 0.298, 15.466]]}, "structure_after_r2SCAN": {"cell_angstrom": [10.5, 10.5, 29.0], "elements": "O O O O Si O O Si Si Si O O Si O O O O Si Si O O O O O Si Si O Si O O O O O Si Si Si O Si Si Si Si O O O O O O Si O O O O O O O O O O Si Si Si O O Si O O Si O O O Si O O O O O Hf O O Hf O O O O Hf O O O O O O O Hf O Hf O Hf O O Hf O O Hf Hf Hf Hf O Hf Hf O O Hf O O Hf O O O O O O Hf Hf O Hf O O O O O Hf Hf Hf O O Hf O Hf O O Hf O O O O Rb O Rb O O Rb Rb O Rb O Ga Rb Ga", "tags": "10110100000110001001000101100101011111111000110110010101111011101001000121111222212212211111221112221112111221121212212121112112121222221221122211111111111111", "positions_angstrom": [[2.651, 7.01, 9.792], [8.428, 9.501, 7.273], [1.202, 2.439, 9.524], [0.995, 6.157, 12.816], [6.46, 1.243, 5.796], [7.28, 6.554, 11.492], [7.334, 5.438, 5.513], [0.918, 10.482, 6.311], [5.293, 10.36, 8.041], [8.407, 6.592, 5.972], [3.147, 2.494, 5.879], [9.23, 4.903, 12.215], [6.649, 7.886, 10.832], [2.041, 4.934, 5.85], [6.105, 4.55, 7.763], [6.341, 0.931, 7.389], [5.182, 10.409, 9.632], [0.314, 2.493, 8.123], [7.405, 8.448, 7.968], [1.92, 9.896, 9.905], [0.814, 1.424, 7.033], [8.409, 8.034, 5.141], [5.873, 8.886, 7.58], [4.514, 5.1, 10.058], [0.693, 5.272, 6.717], [5.32, 10.391, 11.243], [5.657, 1.425, 11.746], [3.574, 0.929, 5.925], [9.287, 2.164, 8.516], [5.348, 2.757, 9.518], [3.861, 0.274, 7.4], [3.856, 10.052, 11.842], [2.281, 0.068, 5.412], [0.583, 9.434, 9.104], [2.239, 7.265, 13.004], [0.287, 5.057, 11.865], [6.689, 1.769, 15.226], [1.122, 6.649, 9.45], [9.065, 1.246, 9.829], [7.577, 5.072, 12.202], [2.278, 10.014, 11.481], [7.872, 6.982, 7.464], [10.147, 10.115, 5.362], [5.003, 0.852, 5.126], [6.391, 9.255, 11.72], [0.192, 7.953, 9.596], [0.218, 3.897, 7.382], [6.437, 2.408, 10.675], [1.688, 1.016, 11.861], [9.927, 5.966, 5.946], [1.153, 6.205, 7.945], [5.152, 7.556, 10.294], [7.592, 0.254, 5.136], [1.729, 8.703, 12.276], [3.555, 4.084, 7.89], [7.502, 1.312, 10.112], [3.502, 6.565, 12.153], [7.061, 3.786, 11.226], [0.862, 2.225, 11.128], [6.264, 4.364, 6.131], [3.959, 6.531, 10.592], [9.817, 10.347, 9.538], [0.49, 5.458, 10.319], [4.898, 4.13, 8.804], [9.779, 1.863, 11.162], [6.743, 2.852, 5.682], [3.355, 4.049, 6.264], [1.044, 3.587, 12.013], [0.94, 9.397, 7.514], [4.732, 4.597, 5.576], [8.635, 9.6, 5.664], [7.54, 8.395, 9.574], [4.023, 9.374, 22.24], [7.755, 3.936, 17.006], [0.154, 7.608, 20.199], [2.596, 5.972, 18.296], [9.017, 4.307, 18.508], [6.792, 0.627, 24.0], [1.494, 9.372, 22.034], [0.252, 2.374, 23.622], [6.791, 7.63, 24.012], [4.474, 4.034, 16.636], [6.791, 4.123, 24.006], [4.348, 4.128, 24.048], [3.832, 0.562, 18.641], [4.348, 7.622, 24.051], [4.027, 2.376, 22.235], [-0.094, 9.256, 18.225], [5.22, 3.082, 18.985], [7.687, 4.103, 20.183], [2.702, 4.215, 20.282], [7.809, 6.194, 18.423], [5.497, 2.375, 23.629], [9.27, 9.373, 22.243], [6.611, 2.15, 19.998], [0.124, 0.646, 19.893], [6.0, 2.708, 16.913], [4.35, 0.626, 24.051], [6.743, 5.883, 22.051], [5.495, 9.374, 23.632], [7.917, 7.664, 20.437], [2.647, 7.628, 20.406], [9.157, 0.558, 18.386], [0.246, 5.875, 23.625], [1.181, 2.436, 19.828], [1.249, 9.43, 19.873], [2.584, 0.612, 20.387], [2.908, 7.624, 22.52], [5.491, 5.875, 23.632], [0.091, 4.209, 20.091], [2.639, 9.367, 18.387], [8.156, 7.626, 22.533], [7.33, 1.631, 18.2], [6.741, 9.376, 22.047], [6.582, 6.018, 19.962], [4.026, 5.876, 22.232], [9.604, 4.128, 24.053], [5.114, 9.145, 18.323], [1.545, 7.628, 23.998], [7.94, 0.557, 20.398], [9.272, 5.878, 22.239], [1.271, 5.835, 19.869], [6.513, 9.38, 19.867], [5.319, 0.574, 20.05], [2.912, 4.126, 22.517], [5.019, 5.77, 18.776], [4.694, 1.132, 16.986], [1.498, 2.377, 22.034], [7.906, 9.281, 18.411], [1.545, 4.121, 23.991], [3.946, 7.573, 18.923], [2.913, 0.625, 22.517], [8.159, 4.126, 22.532], [9.605, 0.626, 24.051], [9.274, 2.378, 22.239], [0.25, 9.372, 23.624], [7.191, 9.073, 15.1], [8.162, 0.626, 22.529], [1.545, 0.622, 23.988], [-0.201, 5.924, 18.162], [9.216, 7.681, 18.826], [1.495, 5.881, 22.038], [9.602, 7.623, 24.056], [6.747, 2.38, 22.045], [9.165, 0.573, 16.345], [9.043, 3.056, 14.792], [2.585, 2.378, 18.407], [4.705, 3.388, 13.756], [6.965, 4.907, 13.622], [5.399, 7.678, 20.34], [-0.038, 8.86, 15.404], [1.828, 5.132, 15.938], [10.041, 2.528, 18.314], [4.467, 9.495, 15.277], [2.533, 7.48, 14.519], [3.773, 4.217, 18.494], [6.505, 6.417, 15.95], [7.533, 0.184, 15.623]]}, "run_times": ["melt and quench of 2 cells with the learned potential PET-MAD, 64 runs (158 atoms): 2,617 to 5,335 s each on 4 vCPUs (AMD EPYC, Intel Xeon).", "r²SCAN relaxation, 125 runs (158 atoms): 124 to 1,173 s each on 16 vCPUs (AMD EPYC, Intel Xeon).", "HSE06 single point, 4 runs (158 atoms): 615 to 832 s each on 16 vCPUs (Intel Xeon)."]}